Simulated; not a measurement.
{"formula": "WB2", "space_group": "P6_3/mmc", "property": "relaxed structure and ground state", "method": {"name": "revPBE", "program": "dft", "in_general": "The crystal is relaxed with density functional theory in a plane-wave PAW code, using revPBE, a GGA functional, with spin. DFT starts from a learned potential's guess (PET-MAD or PET-OMat) where that lies near the starting structure, and from the starting structure too where the guess goes far. A few collinear magnetic orders are tried wherever a moment survives, and the relaxation keeps the starting symmetry unless such an order lowers it. All this is at 0 K, for perfectly ordered crystals, without zero-point energy, spin–orbit coupling, a Hubbard U or long-range dispersion forces.", "caveats": ["This compound was long called W₂B₅, but is now known to be W₂B₄."]}, "values": {"volume_Å3_per_atom": 9.33, "density_g_per_cm3": 12.19, "formation_energy_eV_per_atom": -0.329, "band_gap_eV": 0.0, "magnetic_order": "none"}, "structure": {"cell": {"a": 3.028, "c": 14.097}, "sites": [["W", "4f", "1/3", "2/3", 0.6351], ["B", "2b", 0, 0, 0.25], ["B", "2c", "1/3", "2/3", 0.25], ["B", "4f", "1/3", "2/3", 0.023]], "relaxed_in": "revPBE", "starting_structure": "a calculated one from the Materials Project", "before_relaxation": {"space_group": "P6_3/mmc", "cell": {"a": 3.015, "c": 13.957}, "sites": [["W", "4f", "1/3", "2/3", 0.6356], ["B", "2b", 0, 0, 0.25], ["B", "2c", "1/3", "2/3", 0.25], ["B", "4f", "1/3", "2/3", 0.0233]]}}, "measured": ["Measured at an unlisted temperature: a = 2.983 Å and c = 13.879 Å (Arkiv foer Kemi 30, 115, 1969; COD 1510852). The relaxed volume is 4.7% larger. In the measured cell, the relaxed fractional coordinates put every atom within 0.04 Å of its measured place."], "notes_on_the_results": {"notes": ["Relaxed WB₂: space group P6_3/mmc, 12 atoms in the primitive cell, 9.33 Å³ per atom, 12.19 g/cm³", "Neighbours: W has 10 B (1 at 2.23, 3 at 2.36 and 6 at 2.38 Å) and 7 W (6 at 3.03 and 1 at 3.24 Å). B1 has 3 B at 1.75 Å and 6 W at 2.38 Å. B2 has 3 B at 1.75 Å and 6 W at 2.38 Å. B3 has 3 B at 1.86 Å and 4 W (1 at 2.23 and 3 at 2.36 Å).", "Formation energy: −0.329 eV per atom, from bcc W (space group Im-3m) and α-rhombohedral B (space group R-3m).", "Magnetism: no moments. No lower state came from starting with parallel spins.", "Band gap (revPBE): none, so it is a metal. The density of states at the Fermi level, averaged over about 0.1 eV, is 0.27 per eV per atom."]}, "run_times": {"this_calculation": ["The learned potential PET-MAD, first guess at the structure, which DFT may not use (12 atoms): 14 s on 4 vCPUs (Intel Xeon).", "revPBE single point, 5 runs (12 atoms): from 3 s (432 k-points, light settings) to 5 s (1,024 k-points) on 4 vCPUs (AMD EPYC), summing to 20 s.", "revPBE relaxation (12 atoms, 432 k-points, 8 steps): 6 s on 4 vCPUs (AMD EPYC).", "revPBE relaxation (12 atoms, 1,024 k-points, 6 steps): 8 s on 16 vCPUs (AMD EPYC).", "revPBE single point with band energies (12 atoms, 507 k-points, bands at 174 k-points): 8 s on 4 vCPUs (AMD EPYC).", "Together these used 5.3 vCPU-minutes."]}}